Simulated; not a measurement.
{"formula": "RbLiSb2Cl8", "space_group": "P-1", "property": "relaxed structure and formation energy", "method": {"name": "r²SCAN+rVV10", "program": "dft"}, "notes": ["The values with spin–orbit coupling rest on a further run, with no atom moved. All the others leave it out.", "The hull is built from a list of measured and predicted phases of these elements, in the same method. Most of those were relaxed by a learned potential and then loosely by DFT, which in a few left the potential's cell as it was.", "A label such as Cl1 counts that element's sites, in the structure's order.", "The formation energy is relative to bcc Rb, bcc Li, rhombohedral Sb and Cl₂ molecules.", "Our list of phases has no other structure of this formula, so none was compared.", "The gap of a halide in r²SCAN+rVV10 is typically 25 to 35% too narrow, by our tests."], "caution": "Some of these results are doubtful; see the notes after them.", "structure": {"cell": {"a": 6.006, "b": 6.353, "c": 9.18, "alpha": 95.51, "beta": 92.72, "gamma": 85.45}, "sites": [["Rb", "1a", 0, 0, 0], ["Li", "1b", 0, 0, 0.5], ["Sb", "2i", 0.4929, 0.5071, 0.7298], ["Cl", "2i", 0.2152, 0.8436, 0.6971], ["Cl", "2i", 0.2769, 0.8491, 0.2848], ["Cl", "2i", 0.2661, 0.3497, 0.5304], ["Cl", "2i", 0.2481, 0.4148, 0.914]], "relaxed_in": "r²SCAN+rVV10", "before_relaxation": {"source": "a calculated one from the Alexandria database", "space_group": "P-1", "cell": {"a": 6.621, "b": 6.975, "c": 9.239, "alpha": 86.62, "beta": 86.71, "gamma": 78.57}, "sites": [["Rb", "1a", 0, 0, 0], ["Li", "1b", 0, 0, 0.5], ["Sb", "2i", 0.4809, 0.4845, 0.7261], ["Cl", "2i", 0.1944, 0.809, 0.7005], ["Cl", "2i", 0.2527, 0.8445, 0.2898], ["Cl", "2i", 0.2897, 0.3574, 0.5504], ["Cl", "2i", 0.2962, 0.3643, 0.9393]]}}, "values": {"formation_energy_eV_per_atom": -1.425, "energy_above_hull_meV_per_atom": 69, "cohesive_energy_eV_per_atom": 2.97, "band_gap_eV": 3.42, "gap_is_direct": false, "least_direct_gap_eV": 3.52, "density_g_per_cm3": 2.96, "volume_Å3_per_atom": 28.94, "magnetic_order": "none", "formation_energy_with_spin_orbit_eV_per_atom": -1.419, "band_gap_with_spin_orbit_eV": 3.36, "least_direct_gap_with_spin_orbit_eV": 3.46, "dimensions_of_bonding": 3, "is_polar": false, "nearest_neighbours_Å": {"Li–Cl": 2.42, "Sb–Cl": 2.42, "Rb–Cl": 3.16}, "neighbours": {"Rb": "8 Cl (6 at 3.16 to 3.30 and 2 at 3.92 Å)", "Li": "6 Cl (2 at 2.42, 2 at 2.70 and 2 at 2.82 Å) [LiCl₆ octahedron, uneven bonds, angles 83 to 97°]", "Sb": "5 Cl (4 at 2.42 to 2.64 and 1 at 3.09 Å) [1 more Cl at 3.56 Å]", "Cl1 and Cl2": "1 Li at 2.42 to 2.70 Å, 1 Sb at 2.55 to 2.64 Å and 1 Rb at 3.16 to 3.21 Å", "Cl3": "2 Sb at 2.42 and 3.09 Å and 1 Li at 2.82 Å", "Cl4": "1 Sb at 2.44 Å and 2 Rb at 3.30 and 3.92 Å"}, "lowest_mixture_of_other_formulas": [{"formula": "RbSb2Cl7", "space_group": "P-1", "share_of_atoms": 0.833, "formation_energy_eV_per_atom": -1.367, "structure_is_by_analogy": true}, {"formula": "LiCl", "space_group": "Fm-3m", "share_of_atoms": 0.167, "formation_energy_eV_per_atom": -2.126, "structure_is_from": "the Materials Project"}], "energy_above_that_mixture_meV_per_atom": 69}, "notes_on_the_results": {"notes": ["DFT reaches this structure both by itself and after a learned potential has taken the relaxation's first steps. No distortion of lower symmetry was looked for, except any that an order of spins or orbitals brings, so the crystal may be unstable against one.", "The crystal's relaxation moved far from the starting structure.", "Through its 6 Cl, Li shares corners with 8 Sb. Through its 5 Cl, Sb shares an edge with 1 Sb, and corners with 4 Li. That count leaves out Rb.", "No moments survive from a start with parallel spins.", "The band gap is indirect, from the zone-boundary point k = (0, 0.5, −0.5) to a point near k = (0.18, 0.15, −0.05). The least direct gap lies at the zone-boundary point k = (0, 0.5, 0). Here k is in the reciprocal axes of the conventional cell."], "on_the_method": {"known_error": "On compounds with a large volume per atom in our tests, it missed measured formation enthalpies by 0.06 eV per atom and volumes by 1.7% on average. Its competing phases and elements may have used any of our builds. Put on one zero, their energies agreed within 0.13 meV per atom in nine of ten, but about one magnetic run in fifty ended in another state."}}, "run_times": {"relaxation_and_ground_state": ["The learned potential PET-MAD, first guess at the structure, which DFT may not use (12 atoms): 15 s on 4 vCPUs (AMD EPYC).", "r²SCAN+rVV10 single point, 3 runs (12 atoms): from 8 s (24 k-points, spin-polarised) to 10 s (108 k-points) on 16 vCPUs (Intel Xeon), summing to 28 s.", "r²SCAN+rVV10 single point (12 atoms, 18 k-points): 7 s on 4 vCPUs (Intel Xeon).", "r²SCAN+rVV10 relaxation, 3 runs (12 atoms): from 6 s (18 k-points, 2 steps) to 15 s (18 k-points, 11 steps) on 16 vCPUs (Intel Xeon), summing to 35 s.", "r²SCAN+rVV10 single point with band energies, 3 runs (12 atoms, 32 k-points): from 5 s (bands at 15 k-points) to 18 s (bands at 52 k-points) on 16 vCPUs (Intel Xeon), summing to 39 s.", "r²SCAN+rVV10+SOC single point with band energies (12 atoms, 18 k-points, bands at 12 k-points): 9 s on 16 vCPUs (Intel Xeon).", "Together these used 31 vCPU-minutes."]}}